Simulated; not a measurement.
{"film": "amorphous In–Ga oxide (In:Ga = 3:1)", "defect": "one added H", "method": "Plane-wave PAW DFT in VASP 6.6.1, with the potentials In_d, Ga_d_GW, Zn, O and H, at 450 eV, in a periodic amorphous cell of about 72 metal atoms, made self-consistent at the one k-point (¼, ¼, ¼). Each run begins with a rough one in PBEsol, which in a charged cell gives a BRMIX warning, as it starts from neutral atoms. Every run is a single point at a structure that r²SCAN relaxed in our DFT code, in a cell that a learned potential had quenched. A defect's structure is a minimum from a search about one site. It needn't be the lowest there, nor its charge the stable one. The cell has one defect for about 100 O, and a uniform background cancels any charge. Its O are matched to the perfect film's by the least movement, which also names any vacant site, and a distance from the defect is from the nearest of that site and its H. r²SCAN and LAK are meta-GGAs, and HSE06 is a screened hybrid. A quadrupole coupling, as NMR sees it, is C_Q = eQV_zz/h, where V_zz is the largest principal value in size of the electric field gradient at the nucleus, with the atoms at rest and no spin. η is that tensor's asymmetry, from 0 to 1, and near 1 the sign of C_Q means little. Q is 2.85783 for ²H, −25.58 for ¹⁷O, 772 for ¹¹⁵In, 107 for ⁷¹Ga and 122 for ⁶⁷Zn, in mb (Pyykkö, Mol. Phys. 116, 1328, 2018), the last good to 8%. The cores are frozen, so their polarisation is left out. The atoms described are any H, any hydroxyl's O, the nearest metal to any H on metal and, where electrons are trapped, the nearby metal or pair of metals whose spheres gain most s electrons in r²SCAN. Beside an H, those must also match the metals that hold the electrons in our DFT code. If that leaves no O or no metal, the most changed one is added, which is that within 4 Å whose 1s level the defect moves most, up or down. In, Ga and Zn count as bonded to O within 2.65, 2.35 and 2.5 Å, and to H within 2.45, 2.2 and 2.25, and H to O within 1.3.", "film's_making": "The film is modelled by 8 cubic, periodic and stoichiometric cells of 180 atoms, with no surface and no hydrogen of their own. A learned potential cooled each from a melt, at 10 K/ps from 1,900 to 700 K, at no pressure. r²SCAN relaxed the cells to zero pressure, though a cube keeps a shear stress of about 1 GPa, and aged them: it put a vacancy (neutral, and +2) or a proton at each O, or a hydride beside each metal atom, relaxed, undid that and relaxed again, and kept any form that was over 0.04 eV lower with no O–O or metal–metal bond. A wider search can still find lower ones. A sputtered or ALD film isn't made so, and its structure may differ.", "known_errors": "Against PySCF's r²SCAN with all electrons in 11 small molecules, the gradients at In, Ga and Zn were on average 10 to 12% too small with the usual potentials, and 2 to 4% with semicore ones, which free the next s and p shells. With either they were about 4% too small at O, and 3% too large at H. In four cells of amorphous InGaZnO₄, semicore potentials raised In's by 10%, Ga's by 9% and Zn's by 4%. No value here is corrected for that. In five defects' cells with the usual potentials, a cutoff of 600 eV or four k-points moved an element's in r²SCAN by under 1% on average. No larger cell was tried, and no second code has repeated a film.", "lab_check": "Against seven measured couplings of Zn, Ga and O in crystalline oxides and hydroxides, r²SCAN's median miss was 20%, which misses our bar of 15%, LAK's 20% and HSE06's 18%. r²SCAN's were 20 to 26% too small at three Ga, 43% at the one Zn, and up to 17% too large at three O. With semicore potentials, which we tried afterwards, its median miss was 18%. We found none at In or H, or in a film.", "series": "Quadrupole couplings: added H atoms in amorphous In–Ga oxide (In:Ga = 3:1)", "cell": {"name": "cell 4, site 89", "atoms_with_no_defect": "In54 Ga18 O108", "side_Å": 13.26, "film's_density_g/cm³": 6.51}, "charge": "−1", "hydrogen_is": "a hydroxyl", "atoms_within_4_Å_of_the_defect_or_described_below,_by_their_numbers_in_this_cell,_xyz_in_Å": "H 180: 0.00 0.00 0.00; O 173: -0.74 0.76 -0.06; O 161: 0.79 -1.03 0.23; Ga 61: -0.30 -2.42 -0.30; Ga 67: 2.45 -0.12 0.24; In 3: -2.05 -0.23 1.36; O 165: -1.94 -1.58 -0.30; In 26: 0.29 2.54 -0.40; In 47: -2.04 0.45 -1.77; O 106: 2.20 1.55 -0.61; O 89: 1.15 2.21 1.74; In 9: 0.91 -1.66 2.59; O 126: 2.50 -0.38 2.07; O 94: -1.08 2.40 -2.10; O 81: -1.06 -1.13 3.10; O 148: -1.21 -0.97 -3.11; O 164: 0.14 -3.28 1.26; O 116: -3.34 1.13 -0.05; O 166: -2.17 1.43 2.69; O 72: -0.22 -3.24 -1.95; O 167: -1.25 3.62 0.79; In 18: 3.21 -1.70 -1.54; O 80: 1.56 1.54 -3.30", "about_this_form": ["Its H is bonded as at charge +1, and metals nearby trap the two further electrons. Except in Ga-rich films with no In, such forms nearly always lie over their site's form at +1 in HSE06, even with the Fermi level at the conduction edge."], "nuclei": [{"nucleus": "²H of atom 180", "is": "a hydroxyl's H", "neighbours_(and_how_many_O_each_metal_has)": "nearest O at 1.058 and 1.32 Å; its O has In at 2.08 Å (6 O), In at 2.17 Å (6 O), In at 2.18 Å (6 O)", "C_Q_MHz": {"r²SCAN": 0.098, "LAK": 0.091, "HSE06": 0.096}, "η": {"r²SCAN": 0.19, "LAK": 0.22, "HSE06": 0.19}}, {"nucleus": "¹⁷O of atom 173", "is": "a hydroxyl's O", "neighbours_(and_how_many_O_each_metal_has)": "In at 2.08 Å (6 O), In at 2.17 Å (6 O), In at 2.18 Å (6 O); H at 1.058 Å", "from_the_defect_Å": 1.06, "in_the_perfect_film": "Ga at 1.89 Å (5 O), In at 2.14 Å (6 O), In at 2.16 Å (6 O), In at 2.45 Å (6 O)", "moved_from_there_Å": 0.41, "in_the_perfect_film_in_r²SCAN": {"C_Q_MHz": 3.71, "η": 0.14}, "C_Q_MHz": {"r²SCAN": 1.35, "LAK": 1.4, "HSE06": 1.4}, "η": {"r²SCAN": 0.64, "LAK": 0.94, "HSE06": 0.52}}, {"nucleus": "¹¹⁵In of atom 18", "is": "a metal with a share of the trapped electrons", "neighbours": "O at 2.04, 2.10 and 2.13 Å; nearest metal Ga at 2.50 Å", "from_the_defect_Å": 3.95, "in_the_perfect_film": "O at 1.97, 2.03, 2.05 and 2.10 Å; nearest metal In at 3.06 Å", "moved_from_there_Å": 0.19, "s_electrons_gained_in_r²SCAN": 0.13, "in_the_perfect_film_in_r²SCAN": {"C_Q_MHz": -302, "η": 0.71}, "C_Q_MHz": {"r²SCAN": 356, "LAK": 358, "HSE06": 376}, "η": {"r²SCAN": 0.7, "LAK": 0.77, "HSE06": 0.75}}, {"nucleus": "⁷¹Ga of atom 67", "is": "a metal with a share of the trapped electrons", "neighbours": "O at 1.85, 1.89 and 1.90 Å; nearest metal In at 2.50 Å", "from_the_defect_Å": 2.46, "in_the_perfect_film": "O at 1.83, 1.87, 1.89, 1.89 and 2.21 Å; nearest metal In at 2.82 Å", "moved_from_there_Å": 1.12, "s_electrons_gained_in_r²SCAN": 0.11, "in_the_perfect_film_in_r²SCAN": {"C_Q_MHz": -19.2, "η": 0.39}, "C_Q_MHz": {"r²SCAN": -20.2, "LAK": -20.7, "HSE06": -21.1}, "η": {"r²SCAN": 0.75, "LAK": 0.78, "HSE06": 0.78}}], "other_atoms_within_4_Å": {"columns": "the atom (and its neighbours), its distance from the defect in Å, C_Q in MHz in the perfect film in r²SCAN, the same here in r²SCAN, LAK and HSE06, and η here in r²SCAN", "rows": ["O 161 (InGa2) 1.32 6.15 -3.38 -3.13 -3.56 0.23", "Ga 61 (4 O) 2.46 17.5 -14.1 -14.1 -14.6 0.90", "In 3 (6 O) 2.47 166 -173 -171 -183 0.97", "O 165 (In3Ga) 2.52 -2.29 -2.09 -2.04 -2.10 0.71", "In 26 (6 O) 2.59 -162 -198 -197 -207 0.88", "In 47 (6 O) 2.74 -120 246 242 257 0.90", "O 106 (InGa2) 2.76 5.42 5.75 5.40 5.94 0.55", "O 89 (In4, was In4Ga) 3.04 2.13 4.04 3.87 4.18 0.24", "In 9 (6 O) 3.21 -225 233 231 244 0.82", "O 126 (In2Ga) 3.27 3.99 4.01 3.69 4.19 0.81", "O 94 (In4) 3.37 -2.19 -1.68 -1.62 -1.74 0.62", "O 81 (In4) 3.46 4.56 4.89 4.58 5.14 0.65", "O 148 (In2Ga) 3.48 4.55 4.60 4.30 4.77 0.71", "O 164 (InGa2) 3.52 5.74 4.64 4.31 4.85 0.23", "O 116 (In4) 3.53 3.40 3.17 2.93 3.33 0.66", "O 166 (In3) 3.74 -3.49 -3.37 -3.17 -3.59 0.89", "O 72 (In2Ga2) 3.79 -2.70 -2.99 -2.87 -3.04 0.80", "O 167 (In4) 3.91 1.58 -1.76 -1.65 -1.87 0.82", "O 80 (In2Ga) 3.96 6.21 6.10 5.66 6.35 0.08"]}, "run_times": ["r²SCAN ground state, with core levels and field gradients, in VASP, 2 runs (180 to 181 atoms): 552 to 628 s each on 16 vCPUs (AMD EPYC, Intel Xeon).", "LAK ground state, with core levels and field gradients, in VASP (181 atoms): 789 s on 16 vCPUs (Intel Xeon).", "HSE06 ground state, with core levels and field gradients, in VASP (181 atoms): 2,167 s on 16 vCPUs (Intel Xeon)."]}